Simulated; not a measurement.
{"formula": "ZnSe", "space_group": "F-43m", "property": "point defect", "of": {"defect": "interstitial H"}, "method": {"name": "r²SCAN supercell at one k-point, searched from several starting structures in PBEsol, corrected for its size, and set against HSE06's band edges, with the energies of the states that are stable or nearly so from a larger supercell of 128 atoms", "program": "VASP 6.6.1, with our DFT code for the band edges and the permittivity, and pydefect 0.10.1 for the correction", "known_error": "Hydrogen's levels were 0.07 eV from measured ones on average in eight semiconductors; formation energies were 0.5 eV off for Schottky and Frenkel pairs, nearly all in halides, and a like calculation of neutral oxygen vacancies was 0.8 eV off; those tests had no larger supercell."}, "notes": ["Charges from +1 to −1 were calculated, in a supercell of 54 atoms whose images lie 12.0 Å apart. There, at one mean-value k-point, away from Γ, VASP relaxed eleven defect structures with PBEsol, and then, with r²SCAN, the best at each charge that the defect held. A relaxation stops, often at its first step in the second functional, once it is predicted to gain under 4 meV more in the first or 8 meV in the second, and that gain is counted. One that runs out of steps may have up to 50 meV left. The size correction (after Kumagai and Oba) uses a static permittivity of 9.5.", "H₂ is taken as no richer than at 1000 K and 1 bar, and all else is at 0 K.", "The remaining notes are on the crystal's structure and ground state.", "The gap in r²SCAN is typically 20 to 30% too narrow, by our tests."], "caution": "Some of these results are doubtful; see the notes after them.", "values": {"host_band_gap_eV": 2.42, "stable_charges": [1, -1], "transition_levels": [{"charges": "+1/-1", "above_valence_band_eV": 1.63, "below_conduction_band_eV": 0.78}], "formation_energy_with_fermi_level_at_valence_band_top_eV": {"+1": 0.84, "-1": 4.11}, "formation_energy_with_fermi_level_in_mid_gap_eV": 2.05, "growth_for_these_energies": {"favours_the_defect": "most", "chemical_potentials_from_elements_at_0_K_eV": {"H": -0.71}, "in_equilibrium_with": ["H₂ gas at 1000 K and 1 bar"]}}, "structure": {"cell": {"a": 5.666}, "sites": [["Zn", "4a", 0, 0, 0], ["Se", "4c", 0.25, 0.25, 0.25]], "relaxed_in": "r²SCAN", "starting_structure": "a measured one from the Crystallography Open Database"}, "ground_state": {"method": "r²SCAN", "program": "our DFT code", "energy_above_hull_meV_per_atom": 0, "magnetic_order": "none"}, "notes_on_the_results": {"notes": ["Aligned by the mean electrostatic potential, HSE06's valence-band top lies 0.33 eV below r²SCAN's, and its conduction-band bottom 0.22 eV above r²SCAN's, whose gap is 1.86 eV with the supercell's settings. Unless it is said below, a deep level stays put while those edges move, so its depth changes by that edge's shift.", "With r²SCAN, VASP also relaxed the states that are stable or nearly so in a larger supercell, of 128 atoms whose images lie 16.0 Å apart, and corrected them likewise. That changed their energies by −0.03 eV at +1, −0.01 eV at 0, −0.02 eV at 0 with the electron trapped and −0.01 eV at −1. The results include those changes, while the structures, the relaxation that follows a capture and any other state's energy are the first cell's. Counting from the valence-band top, the first cell alone gave (+1/−1) at 1.62 eV.", "The level (+1/−1) takes more than one electron at once (negative U), and there the charge 0 lies 0.31 eV higher with its electron self-trapped (and its self-interaction taken out).", "At a charge of +1, it has 1 Se at 1.49 Å. At a charge of −1, it has 2 Zn at 1.68 to 1.78 Å, and one Zn atom has moved 0.8 Å towards it.", "The following capture's numbers are only for information, and aren't settled, since one of its two states is never stable. At a charge of 0 the defect can capture a hole from the valence-band top, which frees 1.94 eV. The atoms then move, by 4.0 amu^½ Å in mass-weighted distance, and give 0.93 eV to phonons, so the emission peaks at 1.01 eV. Of that relaxation, 0.11 eV is the correction for the cell's size, mostly for the ions' polarisation beyond it. The motion and its forces are only those within the cell. By the forces that set off that motion, the phonons' mean energy is 141 meV, and so the Huang–Rhys factor is 6.6. That makes the band 0.85 eV wide at half its height in the cold, and 0.85 eV at 300 K. The two states' parabolas cross 0.28 eV up, which is the classical barrier to capture without light. Any error in HSE06's gap passes into these energies. This capture is at the level (+1/0), 1.94 eV above the valence-band top and 0.48 eV below the conduction-band bottom. That isn't among the levels above, since the state at a charge of 0 misses being stable by 0.31 eV where it comes nearest. In that state the electron traps itself. 37% of its orbital is on one Se, with 20% on one Zn and 12% on one H nearby. The Se's bond to H, of 1.49 Å, lengthens by 0.29 Å, and its 3 bonds to Zn, of 2.52 Å, shorten by 0.09 Å. The Se moves 0.27 Å relative to those neighbours.", "With the Fermi level at the valence-band top, the formation energy is 2.78 eV at a charge of 0. By these runs that charge is never stable.", "Only the nearest neighbours are listed, so longer bonds may be left out. HSE06 often makes so wide a gap too narrow, by a few tenths of an eV or, in the widest, by over 2 eV, so levels may lie further from one edge or both than is given, and one just inside the true gap may be missed. The edges' error also passes into the formation energies of charged states, and of those with a shallow or localised carrier."]}, "run_times": {"this_property": ["Our DFT code, r²SCAN single point (2 atoms, 6×6×6 k-mesh): 4 s on 4 vCPUs (Intel Xeon).", "Our DFT code, HSE06 single point (2 atoms, 6×6×6 k-mesh): 4 s on 16 vCPUs (Intel Xeon).", "Our DFT code, r²SCAN single point with band energies (2 atoms, 7×7×7 k-mesh, bands at 4 k-points): 4 s on 4 vCPUs (Intel Xeon).", "Our DFT code, r²SCAN DFPT Γ-point phonons, permittivity and Born charges with their ground state (2 atoms, 7×7×7 k-mesh, 10×10×10 k-mesh for the density and further k-points of its own for the field's response): 21 s on 4 vCPUs (Intel Xeon).", "pydefect, finite-size charge corrections, 18 runs: 2 to 3 s each on 4 vCPUs, summing to 37 s.", "Its runs, timed or not, include those on the perfect crystal, and any on an element, but not those behind its hull of competing phases."]}}